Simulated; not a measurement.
{"formula": "K", "space_group": "Im-3m", "property": "the elastic constants, and the bulk, shear and Young's moduli", "method": {"name": "small strains, starting from the crystal as relaxed in r²SCAN+rVV10", "program": "our DFT code", "run_in": "r²SCAN+rVV10", "as_run": ["Our DFT code strained the relaxed crystal, in r²SCAN+rVV10."], "in_general": "The cell is strained slightly along each independent direction, its atoms are relaxed, and the elastic constants are read from the stresses, in the ground state's own method and magnetic order. The moduli are Hill's means for a dense polycrystal at 0 K. They say how a perfect crystal gives at first, and nothing of when it yields or breaks. Our DFT code, VASP or ABINIT gives the forces and stresses, and our own scripts fit the constants to them. Outside our DFT code they also relax the atoms, and they correct VASP's stress for its cutoff."}, "notes": ["Our DFT code strained the relaxed crystal, in r²SCAN+rVV10."], "caution": "Some of these results are doubtful; see the notes after them.", "structure": {"cell": {"a": 5.306}, "sites": [["K", "2a", 0, 0, 0]], "relaxed_in": "r²SCAN+rVV10", "starting_structure": "a measured one from the Crystallography Open Database"}, "values": {"bulk_modulus_in_GPa": 4, "shear_modulus_in_GPa": 1, "Young's_modulus_in_GPa": 4}, "notes_on_the_results": {"notes": ["Elastic constants in GPa (atoms relaxed under strains of about 2%): C₁₁ = 4.2, C₁₂ = 3.3, C₄₄ = 2.7.", "A polycrystal, by Hill's mean: bulk modulus 3.6 GPa, shear modulus 1.3 GPa, Young's modulus 3.5 GPa, Poisson's ratio 0.34. The crystal is so anisotropic that the mean is only a rough guide, since Reuss's and Voigt's bounds put the shear modulus between 0.9 and 1.8 GPa."]}, "run_times": {"this_calculation": ["Our DFT code, r²SCAN+rVV10 relaxation in a fixed cell for the elastic constants, 2 runs (1 atom, 18×18×18 k-mesh, 1 step): 4 to 8 s each on 16 vCPUs (AMD EPYC)."]}}